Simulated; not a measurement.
{"formula": "Tl2Hg3Te4", "space_group": "C2/c", "property": "relaxed structure and ground state", "method": {"name": "revPBE+D3", "program": "dft", "in_general": "The crystal is relaxed with density functional theory in a plane-wave PAW code, using revPBE+D3, with spin. That is revPBE, a GGA functional, with the D3(BJ) correction for dispersion forces. DFT starts from a learned potential's guess (PET-MAD or PET-OMat) where that lies near the starting structure, and from the starting structure too where the guess goes far. A few collinear magnetic orders are tried wherever a moment survives, and the relaxation keeps the starting symmetry unless such an order lowers it. All this is at 0 K, for perfectly ordered crystals, without zero-point energy, spin–orbit coupling or a Hubbard U.", "caveats": ["Spin–orbit coupling, which is left out, may narrow or close this gap. In our tests on 202 insulators with thallium, pooled over methods from PBE and r²SCAN to hybrids and G₀W₀, it took 0.15 eV off the gap in the median, and up to 1.0."]}, "values": {"volume_Å3_per_atom": 30.99, "density_g_per_cm3": 9.06, "formation_energy_eV_per_atom": -0.152, "band_gap_eV": 0.43, "least_direct_gap_eV": 0.43, "magnetic_order": "none"}, "structure": {"cell": {"a": 12.425, "b": 7.511, "c": 13.441, "beta": 117.21}, "sites": [["Tl", "8f", 0.1483, 0.0863, 0.0389], ["Hg", "4e", 0, 0.141, 0.25], ["Hg", "8f", 0.0606, 0.3769, 0.6532], ["Te", "8f", 0.1127, 0.3681, 0.4396], ["Te", "8f", 0.1932, 0.0994, 0.7793]], "relaxed_in": "revPBE+D3", "starting_structure": "a measured one from the Crystallography Open Database", "before_relaxation": {"space_group": "C2/c", "cell": {"a": 12.648, "b": 7.357, "c": 13.701, "beta": 117.48}, "sites": [["Tl", "8f", 0.1516, 0.0912, 0.0383], ["Hg", "4e", 0, 0.1381, 0.25], ["Hg", "8f", 0.0692, 0.3858, 0.6519], ["Te", "8f", 0.1053, 0.3702, 0.4337], ["Te", "8f", 0.185, 0.0987, 0.7702]]}}, "measured": ["Measured at an unlisted temperature: a = 12.648 Å, b = 7.357 Å, c = 13.701 Å and β = 117.48° (Johnsen et al., Chemistry of Materials, 2011; COD 4000819). The relaxed volume is 1.4% smaller. In the measured cell, the relaxed fractional coordinates put every atom within 0.14 Å of its measured place."], "notes_on_the_results": {"notes": ["Relaxed Tl₂Hg₃Te₄: space group C2/c, 18 atoms in the primitive cell, 30.99 Å³ per atom, 9.06 g/cm³", "Neighbours: Tl has 5 Te at 3.29 to 3.78 Å, 1 Hg at 3.47 Å and 1 Tl at 3.58 Å [1 more Te at 3.99 Å]. Hg1 has 4 Te (2 at 2.85 and 2 at 2.88 Å) [HgTe₄ tetrahedron, angles 102 to 122°]. Hg2 has 4 Te (2 at 2.72, 1 at 3.22 and 1 at 3.23 Å, the nearest two 162° apart) and 1 Tl at 3.47 Å [HgTe₄, with angles of 73 to 162°]. Te1 has 3 Hg (1 at 2.72, 1 at 2.85 and 1 at 3.22 Å, the nearest two 93° apart) and 2 Tl at 3.29 and 3.62 Å. Te2 has 3 Hg (1 at 2.72, 1 at 2.88 and 1 at 3.23 Å, the nearest two 100° apart) and 3 Tl (2 at 3.32 and 1 at 3.78 Å). The shortest Hg–Hg distance is 3.55 Å.", "DFT ends in this structure both from the starting structure and from a learned potential's guess.", "Formation energy: −0.152 eV per atom, from hcp Tl (space group P6_3/mmc), bcc Hg (space group Im-3m; revPBE+D3 puts this form 12 meV per atom lower than α-Hg) and trigonal Te (space group P3_121).", "Magnetism: no moments survive from a start with parallel spins.", "Band gap (revPBE+D3): 0.43 eV, direct, at Γ. Spin–orbit coupling, which is left out, may narrow or close this gap. In our tests on 202 insulators with thallium, pooled over methods from PBE and r²SCAN to hybrids and G₀W₀, it took 0.15 eV off the gap in the median, and up to 1.0."]}, "run_times": {"this_calculation": ["revPBE+D3 single point, 2 runs (18 atoms, 15 k-points, spin-polarised): 16 to 17 s each on 4 vCPUs (AMD EPYC).", "revPBE+D3 single point, 2 runs (18 atoms, 120 k-points): 15 to 17 s each on 16 vCPUs (Intel Xeon).", "revPBE+D3 relaxation, 3 runs (18 atoms): from 12 s (75 k-points, 2 steps) to 46 s (32 k-points, 10 steps) on 16 vCPUs, summing to 71 s.", "revPBE+D3 relaxation, 2 runs (18 atoms, 15 k-points, 6 steps): 15 to 25 s each on 4 vCPUs (AMD EPYC).", "revPBE+D3 single point with band energies (18 atoms, 48 k-points, bands at 90 k-points): 18 s on 16 vCPUs (Intel Xeon).", "revPBE+D3 single point with band energies (18 atoms, 48 k-points, bands at 15 k-points): 18 s on 4 vCPUs (AMD EPYC).", "s-dftd3, D3 dispersion energies at several volumes (18 atoms): 2 s on 4 vCPUs (AMD EPYC).", "Together these used 38 vCPU-minutes."]}}